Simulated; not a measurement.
{"formula": "La3As2O7Cl", "space_group": "P4_2/mnm", "property": "effective masses", "method": {"name": "r²SCAN without spin–orbit coupling or phonons, as the bare bands' conductivity masses, averaged over each edge's carriers at 300 K", "program": "The DFT code and BoltzTraP2 26.3.1", "known_error": "In our tests against HSE06 with spin–orbit coupling, r²SCAN's mean masses were 8% off for the electrons of 12 semiconductors and 13% off for the holes of nine, which were mostly too light."}, "notes": ["A carrier's mass is the harmonic mean over directions.", "The distance to the next band is the least at one k-point, among the states within 0.1 eV of the edge.", "The remaining notes are on the crystal's structure and ground state.", "The gap in r²SCAN is typically 20 to 30% too narrow, by our tests."], "structure": {"cell": {"a": 13.055, "c": 5.583}, "sites": [["La", "4f", 0.2326, 0.2326, 0], ["La", "8i", 0.051, 0.6369, 0], ["As", "8i", 0.2894, 0.5213, 0], ["O", "4d", 0, 0.5, 0.25], ["O", "8i", 0.2079, 0.4142, 0], ["O", "16k", 0.0862, 0.2769, 0.2633], ["Cl", "4g", 0.1674, 0.8326, 0]], "relaxed_in": "r²SCAN", "starting_structure": "a calculated one from the Materials Project"}, "values": {"electron_mass_mₑ": 1.2, "electron_masses_by_direction_mₑ": {"in the ab plane": 0.98, "along c": 1.9}, "electron_density_of_states_mass_mₑ": 1.1, "effective_density_of_conduction_states_at_300_K_per_cm3": 3.1e+19, "conduction_bottom_at": "Γ", "distance_to_the_next_conduction_band_eV": 0.2, "hole_mass_mₑ": 1.3, "hole_masses_by_direction_mₑ": {"in the ab plane": 0.94, "along c": 4.0}, "hole_density_of_states_mass_mₑ": 1.5, "effective_density_of_valence_states_at_300_K_per_cm3": 4.5e+19, "valence_top_at": "Γ", "distance_to_the_next_valence_band_eV": 0.29}, "ground_state": {"method": "r²SCAN", "program": "dft", "energy_above_hull_meV_per_atom": 0, "magnetic_order": "none"}, "run_times": {"this_property": ["r²SCAN single point with band energies, 6 runs (52 atoms, 12 k-points): from 24 s (bands at 15 k-points) to 6.2 min (bands at 320 k-points) on 16 vCPUs (AMD EPYC), summing to 19 min.", "r²SCAN single point with band energies (52 atoms, 12 k-points, bands at 1 k-point): 22 s on 4 vCPUs (AMD EPYC).", "BoltzTraP2, band interpolation and Boltzmann transport (52 atoms, 12 bands, 324 irreducible k-points): 5 s on 4 vCPUs (AMD EPYC).", "Together these used 5.2 vCPU-hours."]}}